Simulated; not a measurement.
{"formula": "WFe2", "space_group": "Fd-3m", "property": "magnetic ground state among collinear orders", "method": {"name": "r²SCAN", "program": "dft", "known_error": "On metals of V to Ni other than oxides and halides in our tests, it told rightly whether a magnet has a net moment or is an antiferromagnet in 82 of 96, made strong magnets' net moments 14% too large on average, and gave moments to 13 of 22 that have no magnetic order. Its competing phases and elements may have used any of our builds. Put on one zero, their energies agreed within 0.13 meV per atom in nine of ten, but about one magnetic run in fifty ended in another state."}, "notes": ["The moments are spins alone, and a site's is that within a sphere whose radius is about 0.4 of its atom's shortest bond.", "The values with spin–orbit coupling rest on a further run, with no atom moved and the spins started along c. All the others leave it out.", "The polarisation is averaged over about 0.1 eV.", "Moments that are too large can reverse the polarisation's sign, as they do in iron.", "r²SCAN puts the magnetic metals Cr, Fe and Co too low in energy beside many of their compounds, so one that has been made can seem unstable, most of all where that element is among its competing phases.", "In our tests r²SCAN made most magnetic metals' net moments too large, a few by over half. A weak moment can be several times too large, and even a large one may not be real."], "caution": "Some of these results are doubtful; see the notes after them.", "values": {"magnetic_order": "ferromagnetic", "kind_of_order_is_decided_in_this_method": true, "net_moment_μB_per_formula_unit": 4.97, "magnetisation_T": 1.51, "site_moments_μB": {"W": 0.08, "Fe": 2.54}, "spin_polarisation_at_fermi_level_percent": 16, "with_spin_orbit": {"sizes_of_spin_moments_μB": {"Fe": 2.51}, "net_spin_moment_μB_per_formula_unit": 4.87}, "without_it_on_the_same_k_points": {"sizes_of_spin_moments_μB": {"Fe": 2.53}, "net_spin_moment_μB_per_formula_unit": 4.92}, "list_of_orders": [{"order": "parallel spins", "energy_meV_per_magnetic_atom": 0}, {"order": "spins opposed in 1/4 of the Fe–Fe pairs at 2.39 Å and half at 4.13 Å", "energy_meV_per_magnetic_atom": 63}, {"order": "spins opposed in 1/3 of the Fe–Fe pairs at 2.39 Å and 2/3 at 4.13 Å", "energy_meV_per_magnetic_atom": 142}, {"order": "spins opposed in 2/3 of the Fe–Fe pairs at 2.39 Å and 1/3 at 4.13 Å", "energy_meV_per_magnetic_atom": 185}]}, "structure": {"origin_choice": 2, "cell": {"a": 6.75}, "sites": [["W", "8a", 0.125, 0.125, 0.125], ["Fe", "16d", 0.5, 0.5, 0.5]], "relaxed_in": "r²SCAN", "starting_structure": "a calculated one from the Open Quantum Materials Database"}, "ground_state": {"method": "r²SCAN", "program": "dft", "energy_above_hull_meV_per_atom": 141}, "notes_on_the_results": {"notes": ["By their coarse meshes of k-points, the list's energies can be several meV off.", "Another structure of this formula, one from the Materials Project in space group P6_3/mmc, lies 9 meV per atom below the crystal.", "This is the lowest state found from six collinear starts. The list's distances and energies, per Fe, are from rougher runs with fewer k-points, on the structure relaxed from parallel spins. With the two compared states relaxed and with the full k-points, the best other state lies 45 meV per Fe higher. The list leaves out further states, from +206 up.", "The best other state, which lay at +63 meV per Fe in the rougher runs, has relaxed into a structure that differs from the ground state's by a strain of up to 2.0% and shifts of up to 0.04 Å. A start with parallel spins that is relaxed from there reaches no clearly lower form."]}}